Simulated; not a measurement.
{"material": "amorphous Hf₅₇Si₃₅Ta₈ oxide", "family": "amorphous high-κ oxides", "design": {"base": "Hf", "second": "Si", "second_percent": 35, "third": "Ta", "third_percent": 8, "fourth": null, "fourth_percent": 0, "nitrogen": 0}, "nominal_atomic_percent": {"Hf": 18.75, "O": 67.11, "Si": 11.51, "Ta": 2.63}, "method": "One cell of this glass, which learned potentials quenched from the melt and DFT then relaxed. One cell's values scatter about the glass's. Springs kept the hot anions from pairing. So fast a quench leaves more disorder than a real glass has, and the composition may really crystallise or unmix. VASP then calculated the cells in r²SCAN+rVV10 at one k-point, without spin. A cell counts as relaxed if no force is over 0.15 eV/Å. A learned potential proposes how the ions follow a strain or a field, and directions in which it slides are pinned. That can leave one cell's modulus a fifth too high. The moduli are Voigt's averages, an upper bound. Neighbours are counted within 1.32 times the cation's usual distance to its three nearest anions, and their means are over the cations. The mean bond length averages each kind of bond's median. The formation energy is from the elements' crystals and molecules, whose runs had their own cutoff and k-meshes, with no correction. The electrons' responses are plain r²SCAN's. The spectrum is of independent electrons on a finer mesh, with the empty bands raised by HSE06's shift. Tauc's line is fitted where α is 30,000 to 200,000 per cm, and no gap is given where it ends well below the cells' lowest transitions. The index is at 633 nm, from ε∞ in a finite field, with that spectrum's dispersion.", "check_against_measurements": {"summary": "Against measurements on dense films and bulk glasses of oxides and oxynitrides, this method's mean error, and its root-mean-square error in a change, were: density 1% low and 5% (45 cases); Young's modulus 18% low and 21% (29 cases); index 1% high and 3% (34 cases); dielectric constant κ 3% low and 37% (76 cases); Tauc gap 13% low and 23% (31 cases, and 1 with no value). Over amorphous materials of all sorts, they were 1% high and 2% for 50 bond lengths, and 1% high and 13% for 53 coordination numbers. No formation energy or thermal conductivity was compared.", "properties": {"density": {"bar": "met", "least_change_taken_as_resolved": "12%"}, "Young's modulus": {"bar": "missed, with an error in a change of 21% (23% among films), against a bar of 11% and 64% for predicting no change", "least_change_taken_as_resolved": "26%"}, "refractive index": {"bar": "missed, with an error in a change of 4.1% among films, against a bar of 3.5% and 19% for predicting no change", "least_change_taken_as_resolved": "7%"}, "dielectric constant κ": {"bar": "missed, with an error in a change of 37% (45% among films), against a bar of 15% and 90% for predicting no change", "least_change_taken_as_resolved": "57%"}, "Tauc gap": {"bar": "missed, with an error in a change of 23%, against a bar of 9% and 39% for predicting no change", "least_change_taken_as_resolved": "26%"}, "mean bond length": {"bar": "missed, with an error in a change of 2.7% among films, against a bar of 2% and 22% for predicting no change", "least_change_taken_as_resolved": "4%"}, "mean coordination number": {"bar": "missed, with an error in a change of 13% (15% among films), against a bar of 10% and 69% for predicting no change", "least_change_taken_as_resolved": "17%"}}}, "atoms_in_the_cell": {"Hf": 19, "O": 67, "Si": 12, "Ta": 2}, "density_g_per_cm3": 7.078, "youngs_modulus_gpa": 118.153, "mean_coordination": 5.545, "mean_bond_length_angstrom": 1.968, "formation_energy_ev_per_atom": -3.369, "bulk_modulus_gpa": 103.695, "shear_modulus_gpa": 45.093, "failures": [], "structure_from_the_learned_potential": {"cubic_cell_side_angstrom": 10.767, "positions_angstrom": {"Hf": [[2.827, 3.674, 1.141], [10.226, 9.298, 6.215], [0.325, 2.522, 4.036], [10.068, 7.869, 0.415], [1.587, 1.129, 6.749], [7.176, 10.188, 0.692], [0.479, 5.442, 6.356], [2.471, 7.387, 1.138], [6.058, 3.055, 0.635], [6.938, 2.529, 5.398], [3.766, 1.923, 3.582], [6.924, 10.245, 4.105], [4.142, 9.857, 9.833], [6.927, 5.798, 4.825], [2.857, 5.542, 4.021], [10.159, 0.513, 9.541], [10.064, 6.062, 2.956], [9.977, 9.779, 3.073], [4.074, 3.976, 6.56]], "O": [[7.249, 4.013, 3.843], [8.244, 0.757, 8.449], [8.751, 2.072, 4.031], [3.951, 3.749, 4.506], [2.744, 7.679, 3.197], [8.458, 7.047, 9.559], [7.051, 6.407, 7.279], [6.568, 5.269, 0.385], [4.622, 5.253, 7.905], [0.74, 4.679, 8.179], [3.246, 6.568, 10.297], [8.213, 2.853, 6.844], [5.199, 2.132, 6.766], [10.744, 0.418, 5.763], [2.951, 5.502, 1.989], [9.17, 9.853, 10.705], [1.798, 3.501, 3.005], [4.417, 4.379, 10.732], [0.728, 9.018, 4.42], [1.041, 0.501, 10.643], [5.953, 9.369, 10.161], [3.36, 0.268, 6.771], [8.846, 6.073, 4.542], [6.011, 9.291, 2.33], [6.516, 2.923, 9.402], [4.835, 7.086, 1.223], [9.459, 7.963, 2.438], [8.499, 9.305, 7.313], [9.884, 3.984, 2.866], [6.168, 1.054, 0.648], [0.648, 8.056, 9.727], [3.099, 9.475, 0.738], [2.497, 5.247, 6.06], [5.889, 8.826, 5.024], [8.836, 9.375, 4.687], [7.81, 3.011, 1.531], [2.874, 8.942, 8.644], [4.641, 3.078, 2.101], [4.643, 6.493, 4.929], [6.082, 4.302, 5.935], [9.113, 5.947, 0.925], [1.787, 3.376, 10.252], [0.093, 3.643, 5.622], [2.794, 10.365, 3.336], [7.404, 0.495, 5.869], [5.884, 10.47, 7.67], [8.191, 10.57, 2.501], [0.899, 7.922, 6.994], [0.49, 1.976, 8.313], [0.332, 0.756, 2.7], [9.38, 2.24, 10.082], [2.1, 1.793, 4.904], [4.882, 7.804, 7.195], [2.624, 2.889, 7.62], [8.541, 4.729, 8.779], [3.209, 8.73, 5.43], [5.697, 6.802, 9.529], [9.622, 6.497, 7.085], [0.671, 9.15, 1.575], [5.648, 1.185, 4.071], [4.174, 0.923, 9.116], [7.334, 7.763, 0.872], [0.658, 6.598, 1.32], [2.85, 1.583, 1.675], [0.858, 5.993, 4.24], [6.574, 6.73, 3.146], [0.525, 10.126, 8.047]], "Si": [[1.332, 8.649, 8.382], [8.482, 6.2, 8.12], [4.632, 7.996, 5.609], [8.42, 3.256, 2.959], [2.346, 8.989, 4.093], [6.118, 7.704, 1.997], [4.66, 0.814, 7.562], [4.772, 5.999, 10.656], [7.75, 6.322, 0.16], [1.405, 3.325, 8.697], [7.496, 10.564, 7.351], [5.525, 6.556, 7.959]], "Ta": [[8.198, 2.865, 8.726], [1.773, 0.029, 1.514]]}}, "structure_relaxed_by_dft": {"cubic_cell_side_angstrom": 10.659, "positions_angstrom": {"Hf": [[2.748, 3.365, 0.998], [10.192, 9.217, 6.261], [0.257, 2.12, 4.141], [9.948, 7.779, 0.328], [1.659, 1.125, 6.856], [7.047, 9.848, 0.642], [0.278, 5.386, 5.982], [2.451, 7.344, 0.954], [5.94, 2.832, 0.649], [6.889, 2.533, 5.326], [3.711, 1.844, 3.72], [6.894, 10.137, 4.105], [4.121, 10.362, 10.138], [7.091, 5.729, 4.874], [2.948, 5.68, 3.941], [9.927, 0.662, 9.474], [10.023, 5.79, 2.693], [9.832, 9.476, 3.052], [3.958, 4.038, 6.438]], "O": [[7.343, 3.962, 3.773], [8.119, 0.99, 8.372], [8.651, 1.889, 4.038], [3.806, 3.776, 4.366], [2.732, 7.662, 3.051], [8.444, 7.314, 9.411], [6.985, 6.521, 7.131], [6.497, 5.072, 0.553], [4.621, 5.21, 7.837], [0.419, 4.708, 7.915], [3.418, 6.43, 10.162], [8.153, 3.13, 6.758], [5.132, 2.174, 6.554], [0.058, 0.492, 5.731], [2.718, 5.085, 2.035], [8.988, 9.74, 10.521], [1.9, 2.241, 2.578], [4.376, 4.149, 10.647], [0.74, 8.884, 4.417], [0.623, 0.78, 0.171], [5.631, 9.123, 10.168], [3.421, 0.264, 6.555], [9.081, 5.802, 4.593], [5.911, 9.07, 2.391], [6.415, 2.944, 9.311], [4.772, 6.749, 1.435], [9.341, 7.678, 2.36], [8.492, 9.338, 7.401], [9.898, 3.681, 2.714], [5.916, 0.818, 0.436], [0.916, 7.976, 9.77], [2.936, 9.356, 0.854], [2.383, 5.291, 5.913], [5.883, 8.812, 5.158], [8.757, 9.217, 4.748], [7.664, 2.641, 1.567], [2.902, 9.395, 8.806], [4.505, 2.726, 2.084], [4.688, 6.482, 4.952], [5.982, 4.323, 5.763], [9.024, 5.827, 0.673], [1.614, 3.595, 10.071], [10.645, 3.56, 5.448], [2.758, 10.39, 3.378], [7.414, 0.561, 5.855], [5.873, 10.441, 7.675], [8.073, 10.302, 2.44], [1.083, 8.078, 7.049], [0.417, 2.031, 8.253], [0.147, 0.553, 2.813], [9.261, 2.512, 9.964], [2.087, 1.914, 5.057], [4.738, 7.781, 7.293], [2.493, 3.026, 7.521], [8.149, 5.071, 8.906], [3.196, 8.616, 5.349], [5.927, 6.512, 9.529], [9.564, 6.719, 6.958], [0.598, 9.102, 1.526], [5.667, 1.159, 4.048], [4.101, 1.254, 8.854], [7.214, 7.563, 0.831], [0.671, 6.489, 1.238], [3.122, 1.17, 0.672], [0.916, 5.858, 3.978], [6.739, 6.668, 3.237], [0.481, 10.155, 8.13]], "Si": [[1.478, 8.782, 8.459], [8.42, 6.466, 8.009], [4.624, 7.961, 5.678], [8.405, 3.04, 2.9], [2.342, 8.932, 4.028], [6.096, 7.492, 2.049], [4.655, 0.852, 7.411], [4.846, 5.744, 0.02], [7.604, 6.143, 10.538], [1.217, 3.469, 8.529], [7.458, 10.567, 7.339], [5.487, 6.531, 7.949]], "Ta": [[8.086, 3.087, 8.641], [1.702, 0.173, 1.553]]}}, "run_times": ["melt and quench on the learned potential PET-MAD-S 1.6 (with VASP's single points, to correct its pressure), 6 runs (97 to 101 atoms): 4,766 to 6,353 s each on 4 vCPUs (AMD EPYC, Intel Xeon).", "r²SCAN+rVV10 relaxation in VASP, 6 runs (97 to 101 atoms): 282 to 1,496 s each on 16 vCPUs (AMD EPYC, Intel Xeon).", "r²SCAN response to a field in VASP, 4 runs (97 to 101 atoms): 2,161 to 2,427 s each on 16 vCPUs (AMD EPYC).", "r²SCAN response to a field in VASP (again, by damped steps, as the Born charges had missed their sum rule) (100 atoms): 2,814 s on 16 vCPUs (Intel Xeon).", "r²SCAN+rVV10 force constants in VASP, 4 runs (97 to 101 atoms): 531 to 1,106 s each on 16 vCPUs (AMD EPYC, Intel Xeon).", "r²SCAN+rVV10 elastic constants in VASP, 6 runs (97 to 101 atoms): 953 to 1,765 s each on 16 vCPUs (AMD EPYC, Intel Xeon).", "HSE06 levels in VASP, 4 runs (97 to 101 atoms): 152 to 253 s each on 16 vCPUs (AMD EPYC).", "r²SCAN optical spectrum in VASP, 4 runs (97 to 101 atoms): 473 to 924 s each on 16 vCPUs (AMD EPYC, Intel Xeon)."]}